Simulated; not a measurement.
{"formula": "La7Pt2Au2", "space_group": "Imm2", "property": "magnetic moments under pressure", "method": {"name": "r²SCAN, from cells of slightly less and more volume with the shape and atoms relaxed, at 0 K", "program": "dft", "known_error": "In our tests of r²SCAN on three strongly magnetic metals, the net moment's fall with pressure was within 12% of the measured one in two of them, but three times too small in YFe₂, and in 29 crystals whose d ln m/d ln V was 1 or more, another meta-GGA found no magnetic order in half, and typically differed by a factor of two in the rest."}, "notes": ["The values leave out spin–orbit coupling.", "The remaining notes are on the crystal's structure and ground state.", "r²SCAN can give a metal moments that are too large, or that the real one lacks, and can choose the wrong order."], "caution": "Some of these results are doubtful; see the notes after them.", "structure": {"cell": {"a": 4.082, "b": 16.436, "c": 10.041}, "sites": [["La", "2a", 0, 0, 0], ["La", "4d", 0, 0.1067, 0.3664], ["La", "4d", 0, 0.307, 0.581], ["La", "4d", 0, 0.384, 0.2178], ["Pt", "2a", 0, 0, 0.6295], ["Pt", "2b", 0, 0.5, 0.7136], ["Au", "4d", 0, 0.2382, 0.8717]], "relaxed_in": "r²SCAN", "starting_structure": "a calculated one from the Alexandria database"}, "values": {"log_moment_slope_with_log_volume": 2.57, "hydrostatic_bulk_modulus_GPa": 47.7}, "ground_state": {"method": "r²SCAN", "program": "dft", "energy_above_hull_meV_per_atom": 43, "magnetic_order": "ferromagnetic", "kind_of_order_is_decided_in_this_method": false}, "notes_on_the_results": {"notes": ["With 2% less and more volume (steps of 0.02 in ln V), and the shape and atoms relaxed, in the same magnetic order, the pressure changes by +1.00 and −0.91 GPa, which is a bulk modulus of 47.7 GPa. Each 1% of volume changes a by 0.14%, b by 0.47% and c by 0.39%.", "The integral of the spin density's size, which is 0.19 μB per atom, changes by −5.59% when squeezed and by +4.70% when stretched, so d ln m/d ln V is 2.57. The net moment changes by −0.056 and +0.043 μB per formula unit.", "Its elastic constants didn't settle whether the structure is mechanically stable, and these results are for it with its symmetry kept."]}, "run_times": {"this_property": ["r²SCAN relaxation in a fixed cell, 6 runs (11 atoms, 288 k-points, spin-polarised): from 2.5 min (3 steps) to 7.5 min (4 steps) on 16 vCPUs, summing to 27 min."]}}